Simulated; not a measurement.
{"formula": "La3Ag9Au2", "space_group": "Immm", "property": "electric field gradients and quadrupole couplings", "method": {"name": "r²SCAN", "program": "dft", "known_error": "These runs use's own PAW data, which differ from the ground state's."}, "notes": ["The gradients are for atoms at rest. Vzz is the tensor's principal value of largest size. A coupling is the size of eQVzz/h, for the isotope's tabulated quadrupole moment Q (Stone, IAEA, INDC(NDS)-0833, 2021). A site's number counts its element's sites in the structure's order.", "Spin–orbit coupling is left out, which can move the gradients at and beside Au. In our tests it moved some heavy elements' by next to nothing, and Bi's in Bi₂Se₃ by over half."], "caution": "Some of these results are doubtful; see the notes after them.", "structure": {"cell": {"a": 4.669, "b": 9.603, "c": 13.78}, "sites": [["La", "2a", 0, 0, 0], ["La", "4i", 0, 0, 0.3163], ["Ag", "2d", 0.5, 0, 0.5], ["Ag", "8l", 0, 0.2756, 0.1236], ["Ag", "8l", 0, 0.3578, 0.3192], ["Au", "4h", 0, 0.2179, 0.5]], "relaxed_in": "r²SCAN", "starting_structure": "a calculated one from the Alexandria database"}, "values": {"sites": {"La1": {"Vzz_1e21_V_per_m2": -4.44, "asymmetry": 0.39, "isotope": "139La", "quadrupole_coupling_size_MHz": 22.1, "highest_NQR_line_MHz": 4.66}, "La2": {"Vzz_1e21_V_per_m2": 3.31, "asymmetry": 0.57, "isotope": "139La", "quadrupole_coupling_size_MHz": 16.5, "highest_NQR_line_MHz": 3.42}, "Ag1": {"Vzz_1e21_V_per_m2": -6.61, "asymmetry": 0.1}, "Ag2": {"Vzz_1e21_V_per_m2": 9.81, "asymmetry": 0.03}, "Ag3": {"Vzz_1e21_V_per_m2": -2.84, "asymmetry": 0.74}, "Au": {"Vzz_1e21_V_per_m2": 16.5, "asymmetry": 0.02, "Vzz_axis": "along b", "isotope": "197Au", "quadrupole_coupling_size_MHz": 219, "highest_NQR_line_MHz": 109}}}, "ground_state": {"method": "r²SCAN", "program": "dft", "energy_above_hull_meV_per_atom": 54, "magnetic_order": "none"}, "notes_on_the_results": {"notes": ["By Löwdin's projections in the DFT code, Au's d orbitals hold 9.72 electrons, and dxy + dx²−y² − (dxz + dyz)/2 − dz² is 0.00, with z along the axis of Vzz. These counts move charge from anions to cations, so they compare only between sites with like neighbours, and to about 0.03 electron. A positive imbalance makes Vzz more positive, but uneven p orbitals, which aren't counted, often outweigh it.", "The gradient at Au is less sure than the known error says. Those of linear gold(I) were 11 to 38% too small, and those of square-planar gold(III) up to 1.9 mm/s off, most of all where the measured one is near zero.", "At La1, La2, Ag1, Ag2 and Ag3, a coarser mesh of k-points may change the gradient by up to a quarter, or by 0.04 × 10²¹ V/m² where it is small."]}, "run_times": {"this_property": ["r²SCAN single point with electric field gradients (14 atoms, 675 k-points): 4.0 min on 4 vCPUs (Intel Xeon).", "r²SCAN single point with electric field gradients on a coarser k-mesh as a check (14 atoms, 288 k-points): 64 s on 4 vCPUs (Intel Xeon).", "r²SCAN single point (14 atoms, 288 k-points): 15 s on 16 vCPUs (AMD EPYC).", "Together these used 24 vCPU-minutes."]}}